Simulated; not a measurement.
{"formula": "BaSr3Ca4", "space_group": "Immm", "property": "relaxed structure and formation energy", "method": {"name": "r²SCAN", "program": "dft", "known_error": "On alloys and other crystals with few anions or none in our tests, it missed measured formation enthalpies by 0.05 eV per atom and volumes by 1.5% on average. Its competing phases and elements may have used any of our builds. Put on one zero, their energies agreed within 0.13 meV per atom in nine of ten, but about one magnetic run in fifty ended in another state."}, "notes": ["A learned potential took the relaxation's first steps, and DFT finished it. No distortion of lower symmetry was looked for, except any that an order of spins or orbitals brings, so the crystal may be unstable against one.", "The hull is built from a list of measured and predicted phases of these elements, in the same method. Most of those were relaxed by a learned potential and then loosely by DFT, which in a few left the potential's cell as it was.", "The states at the Fermi level are averaged over about 0.1 eV.", "A label such as Sr1 counts that element's sites, in the structure's order.", "The formation energy is relative to bcc Ba, fcc Sr (ferromagnetic in r²SCAN, unlike the real metal; the moments lower that metal by about 8 meV per Sr atom) and fcc Ca."], "caution": "Some of these results are doubtful; see the notes after them.", "structure": {"cell": {"a": 3.95, "b": 13.428, "c": 15.306}, "sites": [["Ba", "2a", 0, 0, 0], ["Sr", "2c", 0.5, 0.5, 0], ["Sr", "4j", 0.5, 0, 0.2456], ["Ca", "8l", 0, 0.2498, 0.1326]], "relaxed_in": "r²SCAN", "before_relaxation": {"source": "a calculated one from the Alexandria database", "space_group": "Immm", "cell": {"a": 3.929, "b": 13.38, "c": 15.059}, "sites": [["Ba", "2a", 0, 0, 0], ["Sr", "2c", 0.5, 0.5, 0], ["Sr", "4j", 0.5, 0, 0.2436], ["Ca", "8l", 0, 0.2505, 0.1328]]}}, "values": {"formation_energy_eV_per_atom": 0.073, "energy_above_hull_meV_per_atom": 82, "cohesive_energy_eV_per_atom": 1.9, "band_gap_eV": 0.0, "states_at_fermi_level_per_eV_per_atom": 0.75, "unenhanced_sommerfeld_coefficient_mJ_per_K2_per_mol_of_atoms": 1.76, "density_g_per_cm3": 2.29, "volume_Å3_per_atom": 50.74, "magnetic_order": "antiferromagnetic", "kind_of_order_is_decided_in_this_method": true, "net_moment_μB_per_formula_unit": 0.0, "dimensions_of_bonding": 3, "is_polar": false, "nearest_neighbours_Å": {"Sr–Ca": 3.84, "Ba–Ca": 3.92, "Sr–Sr": 3.95}, "neighbours": {"Ba": "4 Ca at 3.92 Å, 2 Ba at 3.95 Å and 4 Sr at 4.25 Å", "Sr1": "6 Sr (2 at 3.95 and 4 at 4.37 Å) and 8 Ca at 4.39 Å", "Sr2": "6 Ca (2 at 3.84 and 4 at 4.26 Å), 4 Sr (2 at 3.95 and 2 at 4.37 Å) and 2 Ba at 4.25 Å [anticuboctahedron]", "Ca": "5 Sr (1 at 3.84, 2 at 4.26 and 2 at 4.39 Å), 1 Ba at 3.92 Å and 5 Ca (2 at 3.95, 1 at 4.06 and 2 at 4.10 Å)"}, "lowest_mixture_of_other_formulas": [{"formula": "Sr2Ca", "space_group": "P-3m1", "share_of_atoms": 0.534, "formation_energy_eV_per_atom": -0.01, "structure_is_from": "our own calculations"}, {"formula": "Ca", "share_of_atoms": 0.322}, {"formula": "Ba13Sr2", "space_group": "P-1", "share_of_atoms": 0.144, "formation_energy_eV_per_atom": -0.022, "structure_is_from": "Alexandria"}], "energy_above_that_mixture_meV_per_atom": 82}, "notes_on_the_results": {"notes": ["Another structure of this formula, one from Alexandria in space group Pmn2_1, lies 79 meV per atom below the crystal. That structure has a formation energy of −0.006 eV per atom and 51.3 Å³ per atom, and is listed with 16 atoms in its primitive cell. On its own mesh of k-points, that structure's gap is zero in r²SCAN.", "Only some starts reach its moments, and DFT often gives such a metal moments that the real one lacks, so this one's may not be real."]}, "run_times": {"relaxation_and_ground_state": ["The learned potential PET-MAD, first guess at the structure, which DFT may not use (8 atoms): 14 s on 4 vCPUs (AMD EPYC).", "r²SCAN single point, 6 runs (8 atoms): from 8 s (81 k-points, light settings) to 2.7 min (81 k-points, spin-polarised, light settings) on 4 vCPUs (Intel Xeon), summing to 8.3 min.", "r²SCAN single point, 4 runs (16 atoms, 48 k-points, spin-polarised, light settings): 22 to 58 s each on 16 vCPUs (Intel Xeon), summing to 3.1 min.", "r²SCAN relaxation, 6 runs: from 12 s (8 atoms, 144 k-points, 5 steps) to 5.0 min (16 atoms, 126 k-points, spin-polarised, 3 steps) on 16 vCPUs (Intel Xeon), summing to 11 min.", "r²SCAN single point with band energies (16 atoms, 126 k-points, bands at 78 k-points, spin-polarised): 1.8 min on 16 vCPUs (Intel Xeon).", "Together these used 4.9 vCPU-hours."]}}